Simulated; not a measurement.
{"formula": "Cs2MoSe4", "space_group": "Pnma", "property": "orbital make-up of the electronic states", "method": {"name": "r²SCAN+rVV10, with Löwdin's projections of the states", "program": "our DFT code", "known_error": "In our tests on 61 crystals, our DFT code and VASP agreed within 0.05 eV on a centre and 1 point on a share nine times in ten, but another choice of orbitals often changes a share by 10 to 60% of itself, and typically moves a centre by 0.1 eV, or by 0.3 for an early metal's d and 0.7 for a metal's p."}, "notes": ["Our DFT code projects the states on free atoms' orbitals, made orthogonal by Löwdin's method, and our own script averages over energy, so counts and shares are approximate.", "A shell's centre is the mean energy of the middle 80% of its filled states, over all its element's atoms, and its marks are the means around their 10% and 90% points. Its count includes its share of the bonds, so a formally empty shell has one too.", "Energies are from the valence-band top, and states are counted down to −17 eV. A shell may have gaps between its marks, so its centre is a mean and needn't be a level. Weight in a distant band can pull a mark far out, and the centre too.", "The shares of the highest filled and the lowest empty state are means over any states that are degenerate with them. Those within 0.3 eV can differ, since a flatter band nearby can outweigh that state.", "The rest of the states lies in shells that aren't named, such as most elements' outer s, or in no orbital, as between the atoms. Most metals' empty p shells aren't projected on, so their neighbours' counts and shares take in part of that weight.", "The empty d shell of Cs isn't projected on, so the other atoms' shares take in part of that weight.", "These states are calculated without spin–orbit coupling, which would split Cs 5p and Se 4p.", "The remaining notes are on the crystal's structure and ground state.", "The gap in r²SCAN+rVV10 is typically 20 to 30% too narrow, by our tests."], "values": {"filled_shells": {"Cs 5p": {"electrons_per_atom": 6.0, "centre_eV": -7.68, "lower_mark_eV": -7.8, "upper_mark_eV": -7.5}, "Mo 4d": {"electrons_per_atom": 5.0, "centre_eV": null, "lower_mark_eV": null, "upper_mark_eV": -2.3}, "Se 4p": {"electrons_per_atom": 4.6, "centre_eV": -1.69, "lower_mark_eV": -3.0, "upper_mark_eV": -0.3}}, "shares_within_0.3_eV_of_the_valence_band_top_percent": {"Se 4p": 97, "Mo 4d": 1, "the rest": 2}, "shares_within_0.3_eV_of_the_conduction_band_bottom_percent": {"Mo 4d": 53, "Se 4p": 39, "the rest": 8}, "shares_of_the_highest_filled_state_percent": {"Se 4p": 99, "the rest": 1}, "shares_of_the_lowest_empty_state_percent": {"Mo 4d": 57, "Se 4p": 32, "the rest": 11}}, "structure": {"cell": {"a": 10.344, "b": 7.436, "c": 13.044}, "sites": [["Cs", "4c", 0.0413, 0.25, 0.1616], ["Cs", "4c", 0.3404, 0.25, 0.8961], ["Mo", "4c", 0.2489, 0.25, 0.5797], ["Se", "4c", 0.2087, 0.25, 0.4054], ["Se", "4c", 0.4698, 0.25, 0.6124], ["Se", "8d", 0.1552, -0.0014, 0.652]], "relaxed_in": "r²SCAN+rVV10", "starting_structure": "a calculated one from the Materials Project"}, "ground_state": {"method": "r²SCAN+rVV10", "program": "our DFT code", "energy_above_hull_meV_per_atom": 0, "magnetic_order": "none"}, "notes_on_the_results": {"notes": ["Part of Mo 4d lies far down, among the s bands, which pull its lower mark down to −6.3 eV, and can pull its centre too, which comes out at −2.72 eV, so neither is given as a value.", "The highest energy at which Cs 5p holds most of the states is −7.48 eV, and the next band begins 4.25 eV above that."]}, "run_times": {"this_property": ["Our DFT code, r²SCAN+rVV10 single point with density of states (28 atoms, 36 k-points, 240-point k-mesh for the density of states): 2.4 min on 16 vCPUs (AMD EPYC)."]}}